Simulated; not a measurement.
{"formula": "MnIn2F4", "space_group": "I4/mmm", "property": "effective masses", "method": {"name": "r²SCAN+U without spin–orbit coupling or phonons, as the bare bands' conductivity masses, averaged over each edge's carriers at 300 K", "program": "The DFT code and BoltzTraP2 26.3.1"}, "notes": ["A carrier's mass is the harmonic mean over directions.", "The distance to the next band is the least at one k-point, among the states within 0.1 eV of the edge.", "The masses are averaged over magnetic domains.", "Spin–orbit coupling on its heavy atoms can change the masses markedly.", "The moments are held in their order, which a real crystal may have lost at 300 K. Another order, even of nearly the same energy, can halve or double a heavy mass.", "These masses can depend strongly on the U, and with the same U two codes differed by a quarter in one of our tests. Real carriers in such a crystal may hop as small polarons, which are left out.", "The remaining notes are on the crystal's structure and ground state.", "In our tests on five chlorides and bromides, the gap in r²SCAN with a U was up to 1.5 eV too narrow. We have tested no fluoride, whose gap may be several eV too narrow.", "r²SCAN+U can choose the wrong magnetic order, or give one to a crystal that really has none."], "caution": "Some of these results are doubtful; see the notes after them.", "values": {"electron_mass_mₑ": 0.54, "electron_masses_by_direction_mₑ": {"in the ab plane": 0.5, "along c": 0.65}, "electron_density_of_states_mass_mₑ": 1.1, "effective_density_of_conduction_states_at_300_K_per_cm3": 2.7e+19, "distance_to_the_next_conduction_band_of_its_spin_eV": 0.1, "hole_mass_mₑ": 5.1, "hole_masses_by_direction_mₑ": {"in the ab plane": 12, "along c": 2.4}, "hole_density_of_states_mass_mₑ": 9.7, "effective_density_of_valence_states_at_300_K_per_cm3": 7.6e+20, "distance_to_the_next_valence_band_of_its_spin_eV": 0.27}, "structure": {"cell": {"a": 4.216, "c": 13.599}, "sites": [["Mn", "2a", 0, 0, 0], ["In", "4e", 0, 0, 0.3468], ["F", "4c", 0, 0.5, 0], ["F", "4e", 0, 0, 0.1556]], "relaxed_in": "r²SCAN+U (U = 1.7 eV on Mn)", "starting_structure": "a calculated one from the Alexandria database"}, "ground_state": {"method": "r²SCAN+U", "program": "dft", "energy_above_hull_meV_per_atom": 126, "magnetic_order": "antiferromagnetic"}, "notes_on_the_results": {"notes": ["The magnetic cell is twice as large as the crystal's primitive cell. That folds the bands, so the next band can be the same one, brought from another wavevector."], "on_the_method": {"known_error": "We have no test on magnets or on bands as narrow as its holes', whose masses depend strongly on the functional and the U, and whose real carriers often hop as small polarons."}}, "run_times": {"this_property": ["r²SCAN+U single point with band energies, 7 runs (14 atoms, 200 k-points, spin-polarised): from 9 s (bands at 2 k-points) to 41 s (bands at 320 k-points) on 16 vCPUs (AMD EPYC), summing to 3.0 min.", "BoltzTraP2, band interpolation and Boltzmann transport (14 atoms, 8 bands, 703 irreducible k-points): 29 s on 4 vCPUs (AMD EPYC).", "Together these used 50 vCPU-minutes."]}}